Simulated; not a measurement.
{"formula": "CoIr5Al6", "space_group": "Cmmm", "property": "magnetocrystalline anisotropy and orbital moments", "method": {"name": "r²SCAN with spin–orbit coupling, in the projected form, by second variation, summed by tetrahedra", "program": "dft", "known_error": "On 20 ferromagnetic metals in our tests, given their measured structures and orders, it had the measured easy direction for 16 and the anisotropy constant within a factor of two for 10, but another order can reverse its sign. r²SCAN has no unique form for spins that can tilt. On 60 random magnets with small cells, in the DFT code but with smearing, older PAW data and coarser k-meshes, the spin–orbit part in its multicollinear form, which we trust less, differed from the projected form's by a median of 21%, and had the other sign for 6. In the projected form, second variation came within 10% of self-consistent runs for 56 of the 58 of those that had both."}, "notes": ["With so heavy an element, second variation can be a third off a self-consistent result.", "The anisotropy is for 0 K, and includes the dipolar energy. We haven't tested the orbital moments against measurements.", "An element's sites are numbered as they come in the structure.", "The remaining notes are on the crystal's structure and ground state.", "r²SCAN can give a metal moments that are too large, or that the real one lacks, and can choose the wrong order."], "structure": {"cell": {"a": 4.214, "b": 12.644, "c": 5.928}, "sites": [["Co", "2a", 0, 0, 0], ["Ir", "2d", 0, 0, 0.5], ["Ir", "4i", 0, 0.3339, 0], ["Ir", "4j", 0, 0.3329, 0.5], ["Al", "4l", 0, 0.5, 0.2417], ["Al", "8n", 0, 0.1636, 0.2452]], "relaxed_in": "r²SCAN", "starting_structure": "a calculated one from the Alexandria database"}, "values": {"anisotropy_constant_MJ_per_m3": 0.46, "anisotropy_energy_meV_per_magnetic_atom": 0.45, "easy_axis": "b", "hard_axis": "c", "direction_is_clear_of_the_k_point_error": true, "spin_magnetisation_T": 0.06, "orbital_moments_μB": {"spins along b": {"Co": 0.02, "Ir2": 0.003, "Ir3": 0.015}, "spins along a": {"Co": 0.021, "Ir2": 0.003, "Ir3": 0.014}}}, "ground_state": {"method": "r²SCAN", "program": "dft", "energy_above_hull_meV_per_atom": 0, "magnetic_order": "ferromagnetic"}, "notes_on_the_results": {"notes": ["Spin–orbit coupling is added to the collinear state by second variation. In r²SCAN the spin moments within atomic spheres are Co 1.15, Ir2 0.05, Ir3 −0.06 μB.", "The easiest direction is b. Spins along a cost 0.45 meV per magnetic atom more, and along c, the hardest, 1.04. The barrier between the first two is K = 0.46 MJ/m³, to within about 0.09 from the k-points and how they are summed.", "In meV per magnetic atom, the energy along a less that along b is made of +0.44 from spin–orbit coupling in second variation with smearing, +0.01 from removing the smearing and +0.00 from the dipolar fields between the atoms (without a sample's shape). Half the change in each element's spin–orbit energy is Co +0.00, Ir +0.22, Al +0.00. That splits what two elements cause together equally between them, and would add up to the first part if second order were exact. Here the shares add up to +0.22, which is far from it, so they are at best a rough guide to which element causes the anisotropy.", "Orbital moments are means over a site's atoms, projected on orthogonalised (Löwdin) atomic orbitals, in second variation, and positive where parallel to the atom's spin.", "The anisotropy field 2|K|/M would be 19.8 T and the hardness 13.05, but no field, magnetic hardness or energy product is given as a value where μ₀M is under 0.2 T.", "The dipolar part is summed over the spin density of the run without spin–orbit coupling. It leaves out each atom's field on itself, taking an atom to be all the points that lie nearest to it.", "In its projected form, r²SCAN sees the spin density only along the direction that is being tested, so a tilt of the spins away from that direction has no exchange field.", "By the DFT code's own check, second variation's spin–orbit part may be off even in sign, through terms of higher order in the coupling or too coarse a k-mesh.", "The finest k-mesh has 8,100 points. The directions' energies are summed on it by tetrahedra, which have no smearing but converge more slowly with the k-mesh. The density, the spin and orbital moments and the elements' shares have a Gaussian smearing of 0.1 eV. The PAW data and the cutoff, of 627 eV, are the defaults of the DFT code."]}, "run_times": {"this_property": ["r²SCAN single point (12 atoms, 300 k-points, spin-polarised): 78 s on 4 vCPUs (Intel Xeon).", "NumPy and SciPy, dipolar sum over the spin density: 19 s on 4 vCPUs (Intel Xeon).", "r²SCAN single point with force-theorem magnetic anisotropy, continued from the converged state, 2 runs (12 atoms, 300 k-points, spin-polarised): 15 min (2,400-point k-mesh for the non-self-consistent bands) and 35 min (8,100-point k-mesh for the non-self-consistent bands) on 4 vCPUs (Intel Xeon).", "Together these used 3.4 vCPU-hours."]}}